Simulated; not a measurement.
{"material": "amorphous SiO₂/largely crystalline HfO₂ with an oxide layer of 75% V and 25% Be", "family": "dipole layers between amorphous silica and largely crystalline hafnia", "design": {"dopant": "Be", "codopant": "V", "share": 75}, "added_cations_1e14_per_cm2": {"Be": 1.81, "V": 5.44}, "method": "Learned potentials made this structure. NEP89 quenched the two films, and PET-MAD relaxed them, and then, with every mass set to 25 u, melted the middle of the stack at 5000 K, held it at 3200 K for 4.5 ps, cooled it to 1400 K in 9 ps and then to 100 K, and relaxed it. r²SCAN at 500 eV (PAW, Γ point, dipole correction) then relaxed it for up to 12 steps, towards 0.12 eV/Å. Atoms tagged 0 stayed where the potentials put them, and those tagged 2 moved as one body. The undoped stacks' and crystalline oxides' values were calculated beforehand in the DFT code, with the same PAW files. A threshold shift is the vacuum step of a blank, which is the same stack with a layer of HfO₂, less this stack's.", "check_against_measurements": "This method missed its check: for six elements, differences between mean shifts were 0.32 V off, where 0.25 was allowed and predicting no change gives 0.44. That supports a large change's direction, and not its size. The other quantities are unchecked. No measured shift was compared for Be. No measured shift was compared for V.", "limits": "There is no silicon channel, gate metal or fixed charge, and the layer was put at the interface by hand. The potentials have no explicit long-range electrostatics. PET-MAD's energies favour large dipoles more than r²SCAN's do, so it probably exaggerates differences between layers. The slab's free faces can set its gap. The melt's height is fixed by an assumed volume for each oxide, which the added thickness mostly repeats.", "note": "This is one small glass. Its step scatters from glass to glass by 0.6 to 1.2 V, depending on the layer, so only the mean of many is a prediction. A state's shares are as the DFT code divides it among the atoms, and another division would give other shares.", "zero_of_the_shifts": "The blank only adds HfO₂ to HfO₂, which should shift nothing, yet its vacuum step lies 0.26 ± 0.05 V from that of the stack with no layer, for an unknown cause. So the zero of these shifts is unsure by about that much, and those from the blank were mostly more negative than the measured ones.", "threshold_shift_of_all_cells_V": {"mean": 0.0, "standard_error": 0.072, "cells": 127, "mean_from_the_stack_with_no_layer": 0.265}, "r2SCAN": {"vacuum_step_hafnia_less_silica_eV": -1.259, "slab_gap_eV": 2.101, "highest_filled_state_shares": {"O": 0.93, "Si": 0.0, "Hf": 0.04, "V": 0.01, "Be": 0.01}, "lowest_empty_state_shares": {"O": 0.26, "Si": 0.01, "Hf": 0.0, "V": 0.72, "Be": 0.0}, "threshold_shift_V": 0.232, "largest_force_left_eV_per_angstrom": 0.073, "dopants": {"Be": {"effective_coordination_number": 3.31, "oxygen_bond_angstrom": 1.593, "share_of_its_oxygens_on_Si": 0.0, "share_of_its_oxygens_on_Hf": 0.43}, "V": {"effective_coordination_number": 3.91, "oxygen_bond_angstrom": 1.719, "share_of_its_oxygens_on_Si": 0.27, "share_of_its_oxygens_on_Hf": 0.36}}, "Si_O_Si_bridges": 43, "oxygens_on_one_Si": 10, "O_O_bonds": 0}, "structure_from_the_learned_potentials": {"cell_angstrom": [10.5, 10.5, 29.0], "elements": "O Si O Si O O O O O O Si O Si O O O O Si O Si O O O Si O O Si O O O O Si Si Si O O Si O Si O O O O O O O Si Si Si O Si O Si Si O Si O O O O Si O Si Si O O O O O O Si O O Hf O O O O O O O Hf O O Hf O O Hf Hf Hf Hf O O O O O Hf O O O O O Hf O Hf Hf Hf O Hf O Hf Hf O O O Hf O Hf Hf O O O O Hf O O O O O O Hf O O Hf O O Hf O O Hf Hf O O O V V O O O V O O O O O Be O O Be V O O O O V O O O V", "tags": "1000110001011011010110111001100111110001110011100010011110000100000001001121121222111222111222112121122121211221121121122122122221122211211222111111111111111111111111111", "positions_angstrom": [[4.418, 4.331, 9.566], [8.499, 0.38, 6.241], [6.005, 5.307, 7.833], [9.253, 5.872, 6.776], [6.769, 2.429, 11.824], [6.996, 3.758, 9.684], [2.183, 1.842, 8.022], [8.112, 10.235, 7.684], [0.698, 2.908, 6.101], [6.365, 8.964, 9.211], [9.8, 2.844, 6.948], [0.473, 3.567, 16.305], [10.214, 2.091, 9.876], [5.594, 0.103, 7.214], [5.08, 6.817, 10.058], [8.87, 1.568, 10.511], [1.512, 9.627, 7.69], [6.38, 7.733, 10.281], [10.091, 1.973, 8.285], [9.185, 7.282, 9.636], [3.188, 10.465, 9.703], [7.318, 10.379, 5.229], [6.517, 1.014, 9.538], [2.424, 1.391, 9.554], [9.184, 8.857, 10.202], [7.854, 5.862, 5.943], [1.434, 7.113, 5.926], [9.998, 10.34, 12.328], [2.594, 8.056, 9.665], [1.994, 0.681, 5.661], [9.397, 4.352, 7.314], [4.504, 5.464, 10.747], [8.862, 9.348, 11.728], [1.023, 10.258, 12.796], [3.766, 3.065, 13.227], [7.53, 10.32, 11.664], [5.011, 2.874, 6.026], [5.503, 6.865, 5.726], [4.252, 7.87, 5.733], [7.703, 6.801, 10.131], [2.866, 9.9, 18.176], [0.96, 1.119, 10.203], [9.069, 6.907, 8.039], [4.816, 9.271, 5.018], [3.084, 5.794, 11.415], [6.416, 8.153, 11.884], [6.961, 3.98, 11.308], [2.5, 8.381, 8.082], [2.096, 2.129, 6.417], [8.59, 2.023, 6.218], [2.958, 9.233, 10.71], [5.71, 4.23, 5.445], [5.738, 3.947, 8.709], [9.913, 4.069, 11.959], [0.035, 6.709, 10.299], [7.368, 1.238, 10.902], [8.374, 4.591, 11.742], [1.685, 7.072, 7.546], [0.053, 6.23, 5.808], [9.991, 10.393, 5.935], [1.025, 9.971, 6.16], [5.698, 4.898, 11.743], [6.66, 10.376, 8.396], [6.28, 5.552, 6.232], [3.852, 8.416, 7.2], [5.303, 1.534, 5.144], [3.381, 3.003, 5.992], [5.571, 2.79, 7.57], [1.128, 8.597, 5.332], [4.201, 8.956, 11.599], [5.718, 0.02, 5.591], [2.946, 6.941, 5.241], [6.631, 2.737, 18.495], [4.718, 9.276, 18.405], [6.378, 9.201, 22.163], [4.794, 0.604, 12.648], [4.663, 5.277, 20.408], [6.375, 3.954, 22.164], [7.955, 9.894, 16.467], [8.128, 3.628, 23.975], [8.127, 8.88, 23.976], [4.625, 5.069, 22.458], [4.256, 7.488, 19.284], [6.722, 8.433, 19.214], [8.096, 9.671, 18.432], [9.876, 9.202, 22.159], [1.134, 1.186, 23.922], [8.126, 10.317, 22.449], [9.961, 6.559, 19.827], [10.154, 1.301, 19.822], [7.88, 4.304, 18.196], [9.879, 1.228, 21.968], [4.628, 1.186, 23.922], [2.874, 3.955, 22.165], [9.799, 5.496, 18.141], [9.546, 3.058, 19.021], [4.628, 10.316, 22.45], [4.829, 10.392, 20.321], [1.125, 3.626, 23.982], [5.238, 8.605, 16.68], [10.017, 0.172, 18.197], [6.377, 6.478, 21.973], [2.876, 7.732, 23.554], [8.11, 5.569, 20.241], [2.876, 2.479, 23.55], [9.459, 3.457, 15.046], [9.877, 2.482, 23.55], [8.909, 5.486, 14.294], [1.088, 9.272, 18.56], [1.122, 8.879, 23.976], [1.126, 5.067, 22.457], [1.38, 6.69, 11.776], [10.482, 3.549, 10.508], [2.879, 1.232, 21.962], [8.138, 0.468, 20.118], [2.901, 6.12, 19.861], [4.622, 3.626, 23.978], [6.164, 6.583, 19.783], [0.66, 4.001, 18.186], [9.88, 3.951, 22.163], [8.12, 1.189, 23.92], [1.014, 5.138, 20.271], [1.133, 6.439, 23.926], [1.125, 10.318, 22.449], [4.803, 8.505, 14.06], [2.881, 6.482, 21.97], [2.875, 9.207, 22.168], [9.876, 6.478, 21.972], [8.128, 6.438, 23.928], [9.478, 8.281, 18.961], [6.068, 1.394, 19.956], [6.375, 1.229, 21.964], [4.628, 8.876, 23.976], [6.378, 7.73, 23.554], [2.779, 4.499, 18.447], [1.578, 2.264, 19.017], [9.877, 7.734, 23.552], [4.173, 2.134, 17.538], [1.01, 9.808, 14.362], [6.375, 2.481, 23.548], [8.129, 5.068, 22.455], [4.627, 6.436, 23.932], [1.4, 7.507, 19.496], [4.331, 2.605, 20.074], [5.497, 9.368, 12.839], [3.549, 1.79, 12.335], [8.878, 8.023, 12.72], [9.591, 7.879, 15.339], [1.359, 8.221, 16.633], [7.445, 0.535, 15.294], [0.967, 10.342, 20.322], [6.477, 5.656, 18.137], [6.258, 1.546, 15.886], [0.41, 5.218, 12.462], [6.155, 0.346, 18.198], [5.841, 1.792, 17.363], [6.802, 10.048, 14.011], [6.965, 7.306, 14.882], [5.682, 8.142, 15.359], [8.475, 7.086, 14.228], [1.435, 7.223, 13.873], [1.976, 1.038, 12.748], [8.795, 1.528, 15.001], [3.247, 2.303, 10.622], [0.789, 8.224, 15.073], [8.066, 3.933, 16.337], [1.664, 9.083, 11.766], [9.889, 3.0, 13.138], [3.299, 2.778, 18.788]]}, "structure_after_r2SCAN": {"cell_angstrom": [10.5, 10.5, 29.0], "elements": "O Si O Si O O O O O O Si O Si O O O O Si O Si O O O Si O O Si O O O O Si Si Si O O Si O Si O O O O O O O Si Si Si O Si O Si Si O Si O O O O Si O Si Si O O O O O O Si O O Hf O O O O O O O Hf O O Hf O O Hf Hf Hf Hf O O O O O Hf O O O O O Hf O Hf Hf Hf O Hf O Hf Hf O O O Hf O Hf Hf O O O O Hf O O O O O O Hf O O Hf O O Hf O O Hf Hf O O O V V O O O V O O O O O Be O O Be V O O O O V O O O V", "tags": "1000110001011011010110111001100111110001110011100010011110000100000001001121121222111222111222112121122121211221121121122122122221122211211222111111111111111111111111111", "positions_angstrom": [[4.41, 4.315, 9.56], [8.499, 0.38, 6.241], [6.005, 5.307, 7.833], [9.253, 5.872, 6.776], [6.799, 2.385, 11.831], [6.988, 3.746, 9.693], [2.183, 1.842, 8.022], [8.112, 10.235, 7.684], [0.698, 2.908, 6.101], [6.37, 8.947, 9.196], [9.8, 2.844, 6.948], [0.497, 3.331, 16.329], [10.219, 2.073, 9.874], [5.594, 0.103, 7.214], [5.088, 6.788, 10.062], [8.893, 1.504, 10.505], [1.512, 9.627, 7.69], [6.381, 7.718, 10.27], [10.091, 1.973, 8.285], [9.191, 7.264, 9.634], [3.157, 10.413, 9.636], [7.318, 10.379, 5.229], [6.518, 0.987, 9.562], [2.443, 1.368, 9.548], [9.206, 8.837, 10.193], [7.854, 5.862, 5.943], [1.434, 7.113, 5.926], [10.051, 10.259, 12.344], [2.61, 8.014, 9.662], [1.994, 0.681, 5.661], [9.397, 4.352, 7.314], [4.514, 5.435, 10.75], [8.898, 9.292, 11.733], [1.075, 10.185, 12.826], [3.786, 3.032, 13.226], [7.566, 10.273, 11.677], [5.011, 2.874, 6.026], [5.503, 6.865, 5.726], [4.252, 7.87, 5.733], [7.709, 6.79, 10.127], [2.855, 9.586, 18.235], [0.983, 1.134, 10.212], [9.069, 6.907, 8.039], [4.816, 9.271, 5.018], [3.099, 5.768, 11.426], [6.432, 8.113, 11.881], [6.96, 3.941, 11.319], [2.5, 8.381, 8.082], [2.096, 2.129, 6.417], [8.59, 2.023, 6.218], [2.995, 9.203, 10.688], [5.71, 4.23, 5.445], [5.738, 3.947, 8.709], [9.9, 4.027, 11.972], [0.037, 6.678, 10.29], [7.396, 1.19, 10.913], [8.362, 4.563, 11.776], [1.685, 7.072, 7.546], [0.053, 6.23, 5.808], [9.991, 10.393, 5.935], [1.025, 9.971, 6.16], [5.689, 4.851, 11.749], [6.66, 10.376, 8.396], [6.28, 5.552, 6.232], [3.852, 8.416, 7.2], [5.303, 1.534, 5.144], [3.381, 3.003, 5.992], [5.571, 2.79, 7.57], [1.128, 8.597, 5.332], [4.286, 9.024, 11.524], [5.718, 0.02, 5.591], [2.946, 6.941, 5.241], [6.644, 2.415, 18.545], [4.708, 8.945, 18.42], [6.358, 8.863, 22.189], [4.846, 0.576, 12.766], [4.646, 4.95, 20.434], [6.356, 3.616, 22.191], [7.981, 9.666, 16.484], [8.109, 3.29, 24.002], [8.108, 8.541, 24.002], [4.606, 4.73, 22.484], [4.247, 7.148, 19.285], [6.704, 8.103, 19.222], [8.08, 9.346, 18.458], [9.857, 8.864, 22.186], [1.115, 0.848, 23.949], [8.107, 9.979, 22.476], [9.947, 6.237, 19.856], [10.133, 0.972, 19.848], [7.876, 3.983, 18.212], [9.86, 0.89, 21.995], [4.609, 0.848, 23.948], [2.854, 3.617, 22.191], [9.796, 5.174, 18.181], [9.538, 2.725, 19.028], [4.608, 9.978, 22.477], [4.819, 10.058, 20.339], [1.105, 3.288, 24.009], [5.198, 8.311, 16.664], [10.007, -0.155, 18.23], [6.357, 6.14, 21.999], [2.857, 7.394, 23.581], [8.094, 5.224, 20.267], [2.856, 2.141, 23.576], [9.49, 3.267, 15.071], [9.858, 2.144, 23.577], [8.946, 5.379, 14.342], [1.078, 8.954, 18.605], [1.103, 8.541, 24.003], [1.107, 4.728, 22.484], [1.382, 6.636, 11.762], [10.444, 3.537, 10.503], [2.86, 0.894, 21.989], [8.123, 0.128, 20.142], [2.896, 5.792, 19.887], [4.603, 3.288, 24.005], [6.151, 6.249, 19.806], [0.657, 3.683, 18.232], [9.86, 3.613, 22.19], [8.1, 0.851, 23.946], [1.001, 4.808, 20.291], [1.113, 6.1, 23.953], [1.106, 9.98, 22.476], [4.803, 8.449, 14.037], [2.862, 6.144, 21.997], [2.856, 8.868, 22.194], [9.857, 6.14, 21.999], [8.109, 6.1, 23.954], [9.456, 7.947, 18.978], [6.052, 1.057, 19.988], [6.355, 0.89, 21.99], [4.608, 8.538, 24.002], [6.358, 7.392, 23.581], [2.779, 4.154, 18.482], [1.566, 1.92, 19.036], [9.858, 7.396, 23.578], [4.186, 1.809, 17.56], [1.065, 9.701, 14.383], [6.355, 2.143, 23.574], [8.109, 4.73, 22.482], [4.607, 6.097, 23.958], [1.382, 7.178, 19.516], [4.312, 2.277, 20.106], [5.543, 9.329, 12.857], [3.59, 1.729, 12.372], [8.914, 7.937, 12.686], [9.596, 7.804, 15.289], [1.364, 7.992, 16.626], [7.53, 0.338, 15.331], [0.943, 10.01, 20.354], [6.472, 5.331, 18.162], [6.343, 1.331, 15.944], [0.416, 5.169, 12.457], [6.149, 0.025, 18.214], [5.857, 1.478, 17.415], [6.881, 9.917, 14.007], [6.969, 7.175, 14.813], [5.656, 7.946, 15.318], [8.497, 6.968, 14.191], [1.446, 7.127, 13.854], [2.017, 0.976, 12.779], [8.893, 1.323, 15.022], [3.315, 2.209, 10.642], [0.81, 8.106, 15.068], [8.075, 3.694, 16.335], [1.729, 9.028, 11.782], [9.888, 2.929, 13.126], [3.292, 2.432, 18.809]]}, "run_times": ["melt and quench of 2 cells with the learned potential PET-MAD, 64 runs (169 atoms): 3,076 to 5,686 s each on 4 vCPUs (AMD EPYC, Intel Xeon).", "r²SCAN relaxation, 127 runs (169 atoms): 107 to 1,197 s each on 16 vCPUs (AMD EPYC, Intel Xeon).", "HSE06 single point, 4 runs (169 atoms): 589 to 665 s each on 16 vCPUs (AMD EPYC)."]}